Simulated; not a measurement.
{"formula": "C5H3BrO2", "space_group": "Pna2_1", "property": "effective masses", "method": {"name": "r²SCAN+rVV10 without spin–orbit coupling or phonons, as the bare bands' conductivity masses, averaged over each edge's carriers at 300 K", "program": "The DFT code and BoltzTraP2 26.3.1"}, "notes": ["A carrier's mass is the harmonic mean over directions.", "The distance to the next band is the least at one k-point, among the states within 0.1 eV of the edge.", "Coordinates of k are in the reciprocal axes of the conventional cell.", "The remaining notes are on the crystal's structure and ground state.", "In a crystal of molecules, the gap in r²SCAN+rVV10 was typically 35 to 45% narrower than by G₀W₀ in our tests."], "values": {"electron_mass_mₑ": 3.7, "electron_masses_by_direction_mₑ": {"along c": 2.1, "along b": 4.2, "along a": 9.4}, "electron_density_of_states_mass_mₑ": 3.3, "effective_density_of_conduction_states_at_300_K_per_cm3": 1.5e+20, "conduction_bottom_at": "Γ", "distance_to_the_next_conduction_band_eV": 0.0, "hole_mass_mₑ": 7.6, "hole_masses_by_direction_mₑ": {"along c": 4.3, "along b": 7.9, "along a": 31}, "hole_density_of_states_mass_mₑ": 8.8, "effective_density_of_valence_states_at_300_K_per_cm3": 6.5e+20, "valence_top_at": "zone-boundary point k = (0, 0.5, 0.5)", "distance_to_the_next_valence_band_eV": 0.0}, "structure": {"cell": {"a": 10.482, "b": 12.927, "c": 3.88}, "sites": [["C", "4a", 0.0201, 0.1804, 0], ["C", "4a", 0.1025, 0.2624, 0.1135], ["C", "4a", 0.1594, 0.0649, 0.3058], ["C", "4a", 0.2078, 0.2445, 0.3088], ["C", "4a", 0.238, 0.1418, 0.4068], ["H", "4a", 0.1695, 0.9834, 0.3639], ["H", "4a", 0.1785, 0.6259, 0.0619], ["H", "4a", 0.2313, 0.8073, 0.8916], ["O", "4a", 0.0547, 0.0829, 0.1154], ["O", "4a", 0.074, 0.8138, 0.3182], ["Br", "4a", 0.0584, 0.3968, 0.9679]], "relaxed_in": "r²SCAN+rVV10", "starting_structure": "a measured one from the Crystallography Open Database"}, "ground_state": {"method": "r²SCAN+rVV10", "program": "dft", "energy_above_hull_meV_per_atom": 316, "magnetic_order": "none"}, "notes_on_the_results": {"notes": ["Two bands meet at the valence top, to within 5 meV."], "on_the_method": {"known_error": "We have no test on crystals of molecules or on bands as narrow as its electrons' and holes', whose masses depend strongly on the functional, and whose real carriers often hop as small polarons."}}, "run_times": {"this_property": ["r²SCAN+rVV10 single point with band energies, 6 runs (44 atoms, 20 k-points): from 5 s (bands at 1 k-point) to 83 s (bands at 320 k-points) on 16 vCPUs (Intel Xeon), summing to 4.2 min.", "BoltzTraP2, band interpolation and Boltzmann transport (44 atoms, 8 bands, 241 irreducible k-points): 2 s on 4 vCPUs (AMD EPYC).", "Together these used 68 vCPU-minutes."]}}